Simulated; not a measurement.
{"property": "XPS core-level shifts at a defect", "host": "zinc-blende GaAs", "formula": "GaAs", "space_group": "F-43m", "defect": "S on a site of As next to Sn on a site of Ga", "symbol": "S_As–Sn_Ga(0)", "charge": 0, "series": ["Core-level shifts of Sn in zinc-blende GaAs", "Core-level shifts of S in zinc-blende GaAs", "Core-level shifts of the host's atoms around a guest on a site of As next to Sn on a site of Ga in zinc-blende GaAs"], "method": "Every value is calculated by DFT, and not measured, in the plane-wave PAW program VASP 6.6.1. The cell has 216 sites, on a lattice from r²SCAN in our DFT code, with one mean-value k-point, a cutoff of 410 eV, a finer grid for the density than usual and the PAW files As_GW, Ga_GW, S_GW and Sn_d. The start is the lowest state of this charge in an earlier search of many sites, shapes and spins, in r²SCAN and HSE06. Its relaxation is in the meta-GGA r²SCAN, as a closed shell. That state's bonds, charges and core levels are used to choose at most three atoms, within 5.5 Å of the defect. On that structure, r²SCAN, the screened hybrid HSE06 and the GGA PBEsol give each one's binding energy as the difference of two total energies (ΔSCF), without and with a whole core hole. Its electron leaves the cell, the valence electrons relax, and the atoms and the other core electrons are held. The hole has no spin, and there is no spin–orbit coupling. Such an energy holds a constant of the PAW file, so only its shift is given, from a reference in the same supercell. Our own code aligns each cell with the perfect one by its far atoms' core levels, and takes out the potential of a charged defect's images, as Kumagai and Oba's point charges (Phys. Rev. B 89, 195205) in the crystal's calculated static permittivity. Bader charges are from critic2, with the smooth valence density summed in the whole density's basins, so they can differ from all-electron ones. The warm-ups start from neutral atoms' density, which in a charged cell draws a harmless warning from VASP's mixer (BRMIX).", "definitions": "A positive shift is to a higher binding energy. It's that between two peaks of one sample, with one Fermi level, in the limit of few defects. A defect that moves the Fermi level also moves all the peaks together, which isn't counted. A charged defect's own potential is counted, with no screening by free carriers or by a nearby defect of the other sign. The initial-state part is from the Kohn–Sham core level in the ground state, and the screening part is the rest, which is negative where the electrons screen the hole better than at the reference. The final state is the one that an SCF with a closed shell reached, and there are no satellites, widths or intensities. Few atoms lie beside a dilute defect, so a shift doesn't show that its peak could be seen. A small v is a vacancy.", "lab_check": "This method missed its lab check, whose mark was a mean miss of 25%. On 36 shifts of a host's atom with one or two known bonds changed, r²SCAN's mean miss was 0.63 eV, or 56% of the measured shifts' mean size (59% in HSE06 and 52% in PBEsol). Of the 34 that were measured at 0.3 eV or more, it gave 33 the right sign and 1 almost no shift, but it gave the smaller shift of Si–H in silicon the wrong sign. All are lines of O, C, Si, Ge or As, so no metal's line was checked, and none was measured at a lone defect in a bulk crystal. They are of the same bond at a surface, at an interface or in a film, where its strain, screening and charge differ. Our shift was too large in 13 of the 14 where our defect was charged (mostly O–H), and too small in 15 of the 22 where it was neutral. On 6 shifts between two forms of a guest, mostly in heavily doped or implanted samples, r²SCAN's mean miss was 2.55 eV (89%), with every sign right. Most of that miss is from two shifts in SiO₂ between forms of opposite charge, which it made about 2.5 times too large.", "known_error": "In our tests in r²SCAN, a cell about twice as large moved 35 shifts at 16 charged defects by a mean 0.02 eV (1.5% of their mean size) and at most 0.08, and 12 shifts at 6 neutral ones by a mean 0.04 eV (6%) and at most 0.15, at a deep defect in silicon. A cutoff of 600 eV with harder PAW files for the light elements moved 20 shifts by a mean 0.01 eV (0.7%). Like atoms' core levels in the perfect cells differ by up to 0.04 eV, and mostly by under 0.01, so a shift of under 0.1 eV means little. Searching 61 defects again, with three times the random moves, found a lower state at 7 of their 183 stable charges (4%).", "notes": ["With one k-point, atoms that should be alike beside a deep defect in silicon can differ in their places and shifts, and the most shifted of them is the one given. This host's narrow gap probably gives it the same error.", "In our tests on a few gas molecules, the frozen core of this PAW file for S made S 2p shifts about 6% larger than all-electron ΔSCF's in PySCF.", "This PAW file for As freezes the shallow 3d shell that holds the hole, which can put its shifts off, above all beside O or F. "], "lines": [{"line": "Sn 3d", "atom": "Sn1", "which": "the defect's own Sn", "neighbours_in_r²SCAN": "3 As at 2.68 to 2.69 Å and 1 S at 3.13 Å", "Bader_charge_in_r²SCAN_e": 0.62, "against": "the line of Sn_Ga(+1) in the same crystal", "shift_eV": {"r²SCAN": -1.33, "HSE06": -1.32, "PBEsol": -1.18}, "agreement_between_methods": "The three methods agree on the sign. They span 0.15 eV, or 12% of their mean size.", "parts_in_r²SCAN_eV": {"initial_state": -1.4, "screening": 0.07}, "alignment_and_images_included_in_r²SCAN_eV": -0.17, "reference_sites_in_r²SCAN": [{"neighbours": "4 As at 2.60 Å", "Bader_charge_e": 0.81}]}, {"line": "S 2p", "atom": "S2", "which": "the defect's own S", "neighbours_in_r²SCAN": "3 Ga at 2.36 to 2.37 Å", "Bader_charge_in_r²SCAN_e": -0.91, "against": "the line of S_As(+1) in the same crystal", "shift_eV": {"r²SCAN": -1.23, "HSE06": -1.24, "PBEsol": -1.09}, "agreement_between_methods": "The three methods agree on the sign. They span 0.15 eV, or 13% of their mean size.", "parts_in_r²SCAN_eV": {"initial_state": -1.28, "screening": 0.05}, "alignment_and_images_included_in_r²SCAN_eV": -0.14, "reference_sites_in_r²SCAN": [{"neighbours": "4 Ga at 2.48 to 2.49 Å", "Bader_charge_e": -0.87}]}, {"line": "As 3d", "atom": "As6", "which": "the As whose bonds the defect changes most, or one of several such, which is on or near a site of its own, 2.7 Å from the nearest part of the defect", "neighbours_in_r²SCAN": "3 Ga at 2.42 to 2.44 Å and 1 Sn at 2.68 Å", "Bader_charge_in_r²SCAN_e": -0.7, "against": "the line of As in the perfect crystal", "shift_eV": {"r²SCAN": -0.22, "HSE06": -0.23, "PBEsol": -0.19}, "agreement_between_methods": "The three methods agree on the sign. They span 0.04 eV, or 19% of their mean size.", "parts_in_r²SCAN_eV": {"initial_state": -0.16, "screening": -0.06}, "alignment_and_images_included_in_r²SCAN_eV": 0.03, "reference_sites_in_r²SCAN": [{"neighbours": "4 Ga at 2.45 Å", "Bader_charge_e": -0.67}]}], "structure_in_r²SCAN": {"shape": "One Sn lies 0.34 Å from a 4-fold site of Ga, with 3 As at 2.68 to 2.69 Å and 1 S at 3.13 Å. One S lies between the sites, with 3 Ga at 2.36 to 2.37 Å. A 4-fold site of As is empty, 2.11 Å from the Sn and 1.02 Å from the S. Those two atoms are 3.13 Å apart.", "largest_force_eV_per_Å": 0.03, "triplet_above_the_closed_shell_at_this_structure_and_k_point_eV": 1.19, "nearest_and_most_shifted_atoms": {"columns": "atom, x, y and z (Å from the defect's middle), Bader charge (e), and initial-state shift (eV; As 3d, Ga 2p, S 2p and Sn 3d) from its own site in the perfect crystal, or for one of the defect's own atoms from its reference. The initial-state shifts of Ga are rough here, with the d shell frozen, which has moved them by up to 0.6 eV, or more than their size", "rows": ["Sn1 -1.003 1.004 1.020 +0.62 -1.40", "S2 0.795 -0.794 -0.808 -0.91 -1.28", "Ga3 1.726 1.170 -1.734 +0.77 +0.25", "Ga4 -1.170 -1.726 -1.734 +0.77 +0.25", "Ga5 1.723 -1.723 1.162 +0.77 +0.26", "As6 -2.715 -0.187 2.707 -0.70 -0.16", "As7 0.187 2.715 2.707 -0.70 -0.16", "As8 -2.700 2.701 -0.190 -0.70 -0.15", "As9 3.132 -0.229 -3.134 -0.64 -0.03", "As10 0.229 -3.132 -3.134 -0.64 -0.02", "As11 3.133 -3.133 -0.228 -0.64 -0.03", "Ga12 1.641 -1.641 -4.486 +0.67 +0.02", "Ga13 1.643 -4.482 -1.643 +0.67 +0.02", "Ga14 4.483 -1.643 -1.643 +0.67 +0.02", "As15 3.001 -0.189 2.592 -0.67 +0.10", "As16 0.189 -3.000 2.592 -0.67 +0.10", "Ga17 -4.095 1.237 4.094 +0.67 -0.13", "Ga18 -1.236 4.095 4.094 +0.67 -0.13"]}, "references": {"S_As(+1)": "One S lies on a 4-fold site of As, with 4 Ga at 2.48 to 2.49 Å.", "Sn_Ga(+1)": "One Sn lies on a 4-fold site of Ga, with 4 As at 2.60 Å."}, "primitive_cell_Å": ["2.8340 -2.8341 0.0000", "-2.8340 0.0000 -2.8340", "2.8340 2.8341 0.0000"], "supercell_matrix": [[3, 6, 3], [3, 0, 3], [3, 0, -3]], "nearest_image_Å": 17}, "run_times": ["r²SCAN relaxation in VASP, with core levels and a triplet's single point, 3 runs (216 atoms): 1,182 to 1,621 s each on 16 vCPUs (AMD EPYC).", "r²SCAN relaxation of the perfect cell in VASP, with core levels (216 atoms): 655 s on 16 vCPUs (AMD EPYC).", "r²SCAN single point in VASP, and its Bader charges in critic2, 4 runs (216 atoms): 976 to 1,205 s each on 16 vCPUs (AMD EPYC).", "r²SCAN single points without a core hole and with each, in VASP, from a semilocal warm-up, 4 runs (216 atoms): 796 to 1,996 s each on 16 vCPUs (AMD EPYC, Intel Xeon).", "HSE06 single point without a core hole, in VASP, from a semilocal warm-up, 4 runs (216 atoms): 1,531 to 3,480 s each on 16 vCPUs (AMD EPYC, Intel Xeon).", "HSE06 single point with a core hole, in VASP, from a semilocal warm-up, 6 runs (216 atoms): 1,870 to 3,057 s each on 16 vCPUs (AMD EPYC, Intel Xeon).", "PBEsol single points without a core hole and with each, in VASP, from a semilocal warm-up, 4 runs (216 atoms): 412 to 864 s each on 16 vCPUs (AMD EPYC, Intel Xeon).", "PBEsol single point without a core hole, in VASP, from a semilocal warm-up (216 atoms): 140 s on 16 vCPUs (Intel Xeon)."]}